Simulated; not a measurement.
{"molecule": "Si(iBu)Cl2", "what": "The cross section and rate for the ionisation of dichloro(isobutyl)silicon by electrons, with its polarisability, in the gas", "formula": "C4H9Cl2Si", "ligands": {"iBu": "isobutyl"}, "about": "Each species is calculated as one molecule in vacuum, in its lowest form found. Molecules are chosen to fill series, and some have never been made.", "series": ["The ions of SiCl2X, in the gas", "The ions of Si(iBu)X2, in the gas"], "method": {"structure": "The lowest form found of the neutral, a doublet, from starts that the learned potential OrbMol-v2 proposed. It was relaxed in ωB97X-D3(BJ), in PySCF.", "cross_section": "The binary-encounter-Bethe (BEB) model of Kim and Rudd (Phys. Rev. A 50, 3954), a formula with no fitted constant, on the binding and kinetic energies of Hartree–Fock orbitals from PySCF 2.15.1. Those are in def2-TZVP. The level with the largest share (94%) of the orbital that ωB97X-D3(BJ)'s ion lacks is moved to ωB97M-V's vertical ionisation energy, as is any that lies above that, and the others keep Hartree–Fock's energies, which are often too deep. The rates depend strongly on those levels, so they're rougher than the peak. It's the total over all the ions that a collision gives, but leaves out excitation followed by autoionisation. Orbitals of like energies are listed together. Atoms beyond Ne have that basis uncontracted, and SBKJC core potentials, after Huo and Kim (Chem. Phys. Lett. 319, 576). Ionisation from those cores is left out.", "on_G₀W₀'s_levels": "The same sum, on ωB97X-D3(BJ)'s orbitals in that basis, with their binding energies from PySCF's G₀W₀ (density-fitted, by analytic continuation), and with no level moved. Each estimates a band of the photoelectron spectrum, without spin–orbit coupling, though beyond about 20 eV a real band often breaks up into satellites. Levels that DFT puts deeper than 40 eV only keep DFT's energies, and are marked so. A level's make-up is Löwdin's, in the free atoms' orbitals. Each spin has levels of its own, which only roughly stand for the ion's multiplets.", "dipole_and_polarisability": "ωB97M-V without its VV10 term, in PySCF, with all electrons in x2c-TZVPPall and diffuse functions. The polarisability is the electronic part alone, from the dipole in small static fields."}, "checks_against_measurements": ["On 13 measured peak cross sections of main-group molecules (etchants, CO2 and halides of Si, Ga, Ge and Sn), BEB on Hartree–Fock's levels is off by a mean of 1.54 Å² (20.6%), and it misses the limits that were set beforehand (20% in values, 50% in their differences, and 85% of those with the right sign). Its mean signed error is -9.8%, and its largest is 3.71 Å². Its differences between related molecules are 38% off, and 10 of the 11 that are clearly not zero have the right sign. On those 13, BEB on G₀W₀'s levels is off by 22.7%, and misses the limits too. On 7 more (alcohols, oxides of nitrogen and C2H2), which are too few to judge, the two are off by 12.5% and 20.6%, or 16.1% and 19.5% with a rough value for SiMe4.", "The rates, and the cross sections away from the peak, aren't checked.", "On 240 measured photoelectron bands up to 20 eV, of 50 small closed-shell molecules with no metal (matched in order), G₀W₀ is off by a mean of 0.24 eV (1.6%) and at most 1.0 eV, which passes the limit of 3% that was set beforehand. On 58 measured first bands of closed shells, many with heavy atoms, G₀W₀ is off by a mean of 0.15 eV (1.3%) and at most 0.5 eV, which passes the limit of 3% that was set beforehand. Radicals' aren't checked.", "On 16 measured polarisabilities (of hydrides, halides, three metallocenes and OsO4), ωB97M-V is off by a mean of 0.31 Å³ (3.6%), which passes the limit of 6% that was set beforehand, as do its trends. It had no case like this one, so this counts as unchecked."], "vertical_ionisation_energy_eV": {"ωB97M-V": 8.01, "PBE0-D3(BJ)": 8.14, "r²SCAN-D4": 8.11, "B2GP-PLYP-D3(BJ)": 8.1, "CCSD(T)": 8.14}, "Hartree–Fock_orbitals_[binding_eV,kinetic_eV,electrons]": [[9.3, 21.5, 1, "moved to the ionisation energy"], [11.8, 29.8, 1], [12.2, 28.9, 1], [12.5, 24.6, 3], [12.8, 26.4, 1], [13.0, 29.9, 4], [13.5, 27.2, 3], [13.9, 22.6, 1], [14.1, 25.6, 2], [14.7, 25.5, 4], [15.2, 24.7, 2], [16.0, 25.5, 2], [16.6, 25.5, 2], [17.4, 23.6, 2], [18.1, 20.3, 1], [18.8, 18.1, 1], [21.3, 32.4, 2], [25.6, 34.2, 4], [29.5, 15.3, 1], [29.7, 17.3, 1], [29.8, 30.3, 2], [30.4, 15.7, 2], [305.7, 435.9, 8]], "BEB_cross_section_Å²": {"10 eV": 0.288, "12 eV": 0.561, "15 eV": 2.14, "20 eV": 6.59, "30 eV": 13.0, "50 eV": 18.3, "70 eV": 19.3, "100 eV": 18.6, "200 eV": 14.5, "500 eV": 8.38, "1000 eV": 5.04}, "its_peak": {"eV": 72, "Å²": 19.3}, "BEB_rate_coefficient_for_Maxwellian_electrons_m³_per_s": {"kT = 2 eV": {"value": 4.5e-16, "with_the_methods'_highest_and_lowest_ionisation_energies": [4.3e-16, 4.5e-16]}, "kT = 3 eV": {"value": 3.5e-15, "with_the_methods'_highest_and_lowest_ionisation_energies": [3.4e-15, 3.5e-15]}, "kT = 5 eV": {"value": 2.4e-14, "with_the_methods'_highest_and_lowest_ionisation_energies": [2.3e-14, 2.4e-14]}, "kT = 10 eV": {"value": 1.3e-13, "with_the_methods'_highest_and_lowest_ionisation_energies": [1.3e-13, 1.3e-13]}}, "on_G₀W₀'s_levels": {"G₀W₀_levels_[binding_eV,kinetic_eV,electrons,make-up]": [[8.5, 21.6, 1, "42% Si 3p, 24% Cl 3p"], [11.2, 30.2, 1, "46% C 2p, 39% Cl 3p"], [11.5, 29.6, 1, "47% Cl 3p, 39% C 2p"], [11.8, 25.0, 3, "92% Cl 3p"], [12.1, 28.3, 2, "42% Cl 3p, 32% C 2p"], [12.2, 30.9, 3, "52% C 2p, 25% H 1s"], [12.7, 26.9, 2, "48% Cl 3p, 34% C 2p"], [12.7, 29.1, 1, "45% C 2p, 36% Cl 3p"], [13.1, 24.3, 2, "48% Cl 3p, 26% C 2p"], [13.3, 25.3, 1, "35% Cl 3p, 35% C 2p"], [13.8, 24.9, 2, "53% Cl 3p, 23% C 2p"], [14.1, 26.5, 3, "52% C 2p, 31% H 1s"], [14.3, 24.3, 1, "35% Cl 3p, 34% C 2p"], [15.0, 25.9, 2, "56% C 2p, 20% H 1s"], [15.5, 25.9, 2, "66% C 2p, 23% H 1s"], [16.1, 24.4, 2, "59% C 2p, 23% H 1s"], [16.8, 19.7, 1, "32% C 2p, 31% Cl 3p"], [17.1, 18.7, 1, "32% Cl 3p, 24% Si 3s"], [19.2, 33.0, 2, "35% C 2p, 30% H 1s"], [22.5, 35.0, 4, "48% C 2s, 29% H 1s"], [25.2, 19.9, 2, "65% Cl 3s"], [25.5, 28.6, 2, "43% C 2s, 29% Cl 3s"], [25.8, 14.6, 2, "70% Cl 3s"], [279.7, 435.5, 8, "99% C 1s", "DFT's"]], "BEB_cross_section_Å²": {"10 eV": 0.188, "12 eV": 0.532, "15 eV": 2.9, "20 eV": 8.07, "30 eV": 15.3, "50 eV": 20.7, "70 eV": 21.6, "100 eV": 20.7, "200 eV": 16.0, "500 eV": 9.14, "1000 eV": 5.48}, "its_peak": {"eV": 69, "Å²": 21.6}, "BEB_rate_coefficient_for_Maxwellian_electrons_m³_per_s": {"kT = 2 eV": 4.8e-16, "kT = 3 eV": 4.1e-15, "kT = 5 eV": 2.8e-14, "kT = 10 eV": 1.5e-13}, "agreement": "Its first level, at 8.50 eV, is 6% above ωB97M-V's vertical ionisation energy. Its peak is 12% above that on Hartree–Fock's levels, and its rate at kT = 3 eV is 18% above theirs."}, "in_ωB97M-V": {"dipole_moment_D": 2.38, "mean_polarisability_Å³": 16.0}, "atoms_in_ωB97X-D3(BJ)_Å": "Si 0.000 0.000 0.000; C -1.531 1.253 3.754; C -0.862 0.335 2.726; C -1.542 -1.036 2.687; C -0.849 0.997 1.339; H -2.588 1.427 3.492; H -1.502 0.807 4.761; H -1.030 2.233 3.802; H 0.187 0.186 3.035; H -2.584 -0.947 2.336; H -1.018 -1.731 2.009; H -1.560 -1.499 3.686; H -1.878 1.202 0.994; H -0.327 1.970 1.369; Cl 1.894 -0.496 0.638; Cl 0.171 1.176 -1.680", "run_times": ["ωB97X-D3(BJ) relaxations of a neutral species, with its vibrations, and its single points in four functionals and with spin–orbit coupling, and its ions at that structure, its Hartree–Fock orbitals and its dipole in small fields, in PySCF (16 atoms): 847 s on 8 vCPUs (AMD EPYC).", "ωB97X-D3(BJ) single points of a neutral and its cation, with the neutral's Hartree–Fock orbitals and G0W0 levels, in PySCF (16 atoms): 175 s on 8 vCPUs (Intel Xeon)."]}